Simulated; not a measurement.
{"formula": "LaMn2C2", "space_group": "Fddd", "property": "magnetic ground state among collinear orders", "method": {"name": "r²SCAN", "program": "dft", "known_error": "On metals of V to Ni other than oxides and halides in our tests, it told rightly whether a magnet has a net moment or is an antiferromagnet in 82 of 96, made strong magnets' net moments 14% too large on average, and gave moments to 13 of 22 that have no magnetic order. Its competing phases and elements may have used any of our builds. Put on one zero, their energies agreed within 0.13 meV per atom in nine of ten, but about one magnetic run in fifty ended in another state."}, "notes": ["The moments are spins alone, and a site's is that within a sphere whose radius is about 0.4 of its atom's shortest bond.", "Plain r²SCAN's moments in the antiferromagnetic metals that we tested were about right where the measured ones are large, but 1 to 2 μB too high where those are about 2 μB or less. Plain r²SCAN also gives moments, small or large, to many metals that have no magnetic order."], "caution": "Some of these results are doubtful; see the notes after them.", "structure": {"origin_choice": 2, "cell": {"a": 6.286, "b": 8.865, "c": 9.366}, "sites": [["La", "8a", 0.125, 0.125, 0.125], ["Mn", "16g", 0.125, 0.125, 0.4916], ["C", "16f", 0.125, 0.4414, 0.125]], "relaxed_in": "r²SCAN", "starting_structure": "a calculated one from the Alexandria database"}, "values": {"magnetic_order": "antiferromagnetic", "kind_of_order_is_decided_in_this_method": true, "net_moment_μB_per_formula_unit": 0.0, "site_moments_μB": {"Mn": [2.24, -2.24]}, "list_of_orders": [{"order": "the ground state's order (spins opposed in all of the Mn–Mn pairs at 2.50 Å and all at 2.72 Å)", "energy_meV_per_magnetic_atom": -153}, {"order": "spins opposed in all of the Mn–Mn pairs at 2.50 Å and half at 2.72 Å", "energy_meV_per_magnetic_atom": -34}, {"order": "spins opposed in all of the Mn–Mn pairs at 2.50 Å and none at 2.72 Å", "energy_meV_per_magnetic_atom": -17.5}, {"order": "spins opposed in none of the Mn–Mn pairs at 2.50 Å and half at 2.72 Å", "energy_meV_per_magnetic_atom": -15.1}, {"order": "parallel spins (1.5 μB on Mn)", "energy_meV_per_magnetic_atom": 0}]}, "ground_state": {"method": "r²SCAN", "program": "dft", "energy_above_hull_meV_per_atom": 93}, "notes_on_the_results": {"notes": ["By their coarse meshes of k-points, the list's energies can be several meV off.", "Another structure of this formula, one from OQMD in space group I4/mmm, lies 30 meV per atom below the crystal.", "Spins are opposed in all of the Mn–Mn pairs at 2.50 Å and in all at 2.72 Å. The spins form alternating (011) layers, 1.5 to 1.7 Å apart.", "This is the lowest state found from 24 collinear starts. The list's distances and energies, per Mn, are from rougher runs with fewer k-points, on one structure close to the final one. With the two compared states relaxed and with the full k-points, this state lies 118 meV per Mn below parallel spins. The list leaves out further states, from +19.4 up."]}}